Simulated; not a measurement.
{"formula": "K3Nb2AsSe11", "space_group": "Cc", "property": "the gap, split-off energies, and Rashba and valley splittings of an insulator", "method": {"name": "a study of the band edges with spin–orbit coupling, starting from the crystal as relaxed in r²SCAN+rVV10", "program": "dft", "settings": {"functional": "r2SCAN"}, "run_in": "r²SCAN with spin–orbit coupling", "as_run": ["The DFT code calculated the crystal again in r²SCAN with spin–orbit coupling, self-consistently and with no atom moved."], "in_general": "The DFT code finds the band edges self-consistently with spin–orbit coupling, on the ground state's structure. A Rashba or other linear coefficient is half the slope at which the spins' branches part, from where time reversal joins them. In r²SCAN, split-off energies lie typically 5% under the measurements in Carrier and Wei (arXiv:cond-mat/0403409). One giant Rashba splitting matches Sakano's photoemission (arXiv:1205.3005). The gaps are too narrow. The DFT code gives the levels and spins. Our own scripts take their differences and slopes, and take the crystal field out of a split-off energy by Hopfield's model."}, "notes": ["The DFT code calculated the crystal again in r²SCAN with spin–orbit coupling, self-consistently and with no atom moved."], "structure": {"cell": {"a": 14.928, "b": 12.868, "c": 9.944, "beta": 100.68}, "sites": [["K", "4a", 0, 0.0687, 0], ["K", "4a", 0.1174, 0.4192, 0.7527], ["K", "4a", 0.2453, 0.0758, 0.6643], ["Nb", "4a", 0.1996, 0.2265, 0.2715], ["Nb", "4a", 0.3851, 0.2927, 0.0865], ["As", "4a", 0.4619, 0.1501, 0.8164], ["Se", "4a", 0.0391, 0.1704, 0.6717], ["Se", "4a", 0.0881, 0.3115, 0.0707], ["Se", "4a", 0.1184, 0.3494, 0.4265], ["Se", "4a", 0.127, 0.0751, 0.3305], ["Se", "4a", 0.2031, 0.2017, 0.0107], ["Se", "4a", 0.2995, 0.4658, 0.0251], ["Se", "4a", 0.3088, 0.4064, 0.2503], ["Se", "4a", 0.3334, 0.2465, 0.4824], ["Se", "4a", 0.3695, 0.1548, 0.293], ["Se", "4a", 0.393, 0.3168, 0.8251], ["Se", "4a", 0.3957, 0.0916, 0.0096]], "relaxed_in": "r²SCAN+rVV10", "starting_structure": "a measured one from the Crystallography Open Database"}, "values": {"band_gap_with_spin–orbit_coupling_in_r²SCAN_in_eV": 1.41, "split-off_energy_of_the_valence_edge_in_r²SCAN_in_eV": null, "spin_splitting_at_the_valence_edge_in_r²SCAN_in_meV": 30, "linear_coefficient_of_the_valence_edge's_spin_splitting_in_r²SCAN_in_eV_Å": null, "share_of_Rashba's_pattern_in_the_valence_edge's_spins_in_r²SCAN_in_%": null, "share_of_the_valence_edge's_spins_on_one_axis_in_r²SCAN_in_%": null, "overall_share_of_the_valence_edge's_spins_on_one_axis_in_r²SCAN_in_%": null, "split-off_energy_of_the_conduction_edge_in_r²SCAN_in_eV": null, "spin_splitting_at_the_conduction_edge_in_r²SCAN_in_meV": 1, "linear_coefficient_of_the_conduction_edge's_spin_splitting_in_r²SCAN_in_eV_Å": null, "share_of_Rashba's_pattern_in_the_conduction_edge's_spins_in_r²SCAN_in_%": null, "share_of_the_conduction_edge's_spins_on_one_axis_in_r²SCAN_in_%": null, "overall_share_of_the_conduction_edge's_spins_on_one_axis_in_r²SCAN_in_%": null, "valley_splitting_of_the_valence_edge_in_r²SCAN_in_meV": 0}, "notes_on_the_results": {"notes": ["Band gap with the coupling: 1.41 eV, indirect, from a point near k = (0, 0.62, 0.02) to a point near k = (0.87, 0.02, −0.55), against 1.44 eV without it. At the conduction edge's k-point the direct gap is only 74 meV wider. Here k is in the reciprocal axes of the conventional cell.", "Without the coupling, neither edge is a threefold level that lies clear of the other bands, so no split-off energy is given.", "Spins at the valence edge: the band's two branches lie 30 meV apart. The edge lies 0.184 Å⁻¹ from the zone-boundary point k = (1, 0, 0), where time reversal makes them meet, and 32 meV higher than the band there. That is more than the splitting, so the edge has been moved by something else, and no linear coefficient describes it. Close to that point the band's branches part by 2αk, with α of 0.14 eV Å along [0 1 0], under 0.05 roughly along [1 0 3], and next to nothing at right angles to both, which doesn't count as the edge's.", "Spins at the conduction edge: the band's two branches lie 1.2 meV apart. The edge lies 0.069 Å⁻¹ from the zone-boundary point k = (1, 0, −0.5), where time reversal makes them meet, and 11 meV lower than the band there. That is more than the splitting, so the edge has been moved by something else, and no linear coefficient describes it."]}, "run_times": {"this_calculation": ["r²SCAN single point (34 atoms, 12 k-points): 25 s on 4 vCPUs (AMD EPYC).", "r²SCAN single point (34 atoms, 45 k-points): 68 s on 16 vCPUs (Intel Xeon).", "r²SCAN single point with band energies, 3 runs (34 atoms, 12 k-points): from 64 s (bands at 56 k-points) to 2.0 min (bands at 45 k-points) on 16 vCPUs, summing to 4.2 min.", "r²SCAN+SOC single point with band energies (34 atoms, 12 k-points, with a search for the band edges over many further k-points): 6.2 min on 16 vCPUs (Intel Xeon).", "Together these used 3.1 vCPU-hours."]}}